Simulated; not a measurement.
{"formula": "CoPdSi", "space_group": "P4/nmm", "property": "magnetic moments under pressure", "method": {"name": "r²SCAN, from cells of slightly less and more volume with the shape and atoms relaxed, at 0 K", "program": "dft", "known_error": "In our tests of r²SCAN on three strongly magnetic metals, the net moment's fall with pressure was within 12% of the measured one in two of them, but three times too small in YFe₂, and in 29 crystals whose d ln m/d ln V was 1 or more, another meta-GGA found no magnetic order in half, and typically differed by a factor of two in the rest."}, "notes": ["The remaining notes are on the crystal's structure and ground state.", "r²SCAN puts the magnetic metals Cr, Fe and Co too low in energy beside many of their compounds, so one that has been made can seem unstable, most of all where that element is among its competing phases."], "caution": "Some of these results are doubtful; see the notes after them.", "values": {"log_moment_slope_with_log_volume": 4.53, "hydrostatic_bulk_modulus_GPa": 200}, "structure": {"origin_choice": 2, "cell": {"a": 3.535, "c": 6.014}, "sites": [["Co", "2a", 0.75, 0.25, 0], ["Pd", "2c", 0.25, 0.25, 0.3691], ["Si", "2c", 0.25, 0.25, 0.7671]], "relaxed_in": "r²SCAN", "starting_structure": "a calculated one from the Alexandria database"}, "ground_state": {"method": "r²SCAN", "program": "dft", "energy_above_hull_meV_per_atom": 54, "magnetic_order": "ferromagnetic", "kind_of_order_is_decided_in_this_method": false}, "notes_on_the_results": {"notes": ["With 2% less and more volume (steps of 0.02 in ln V), and the shape and atoms relaxed, in the same magnetic order, the pressure changes by +4.21 and −3.79 GPa, which is a bulk modulus of 200 GPa. Each 1% of volume changes a by 0.40% and c by 0.19%.", "The integral of the spin density's size, which is 0.13 μB per atom, changes by −7.25% when squeezed and by +10.86% when stretched, so d ln m/d ln V is 4.53. The net moment changes by −0.020 and +0.030 μB per formula unit.", "Its elastic constants didn't settle whether the structure is mechanically stable, and these results are for it with its symmetry kept.", "The remaining notes are on the crystal's structure and ground state.", "Learned potentials relaxed some other structures of this formula and put them higher, and DFT didn't calculate them, so one may still be lower.", "The magnetic order is undecided, since the lowest states are too close to rank with confidence. DFT often gives a metal weak moments that the real one lacks, so this one's may not be real."]}, "run_times": {"this_property": ["r²SCAN relaxation in a fixed cell, 5 runs (6 atoms, 1,152 k-points, spin-polarised): from 7 s (1 step) to 17 s (4 steps) on 16 vCPUs (AMD EPYC), summing to 55 s."]}}